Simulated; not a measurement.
{"formula": "MnNiSi2", "space_group": "Cm", "property": "magnetic ground state among collinear orders", "method": {"name": "r²SCAN", "program": "dft", "known_error": "On metals of V to Ni other than oxides and halides in our tests, it told rightly whether a magnet has a net moment or is an antiferromagnet in 82 of 96, made strong magnets' net moments 14% too large on average, and gave moments to 13 of 22 that have no magnetic order. Its competing phases and elements may have used any of our builds. Put on one zero, their energies agreed within 0.13 meV per atom in nine of ten, but about one magnetic run in fifty ended in another state."}, "notes": ["The moments are spins alone, and a site's is that within a sphere whose radius is about 0.4 of its atom's shortest bond.", "A label such as Si2 counts that element's sites, in the structure's order.", "Plain r²SCAN's moments in the antiferromagnetic metals that we tested were about right where the measured ones are large, but 1 to 2 μB too high where those are about 2 μB or less. Plain r²SCAN also gives moments, small or large, to many metals that have no magnetic order."], "caution": "Some of these results are doubtful; see the notes after them.", "values": {"magnetic_order": "antiferromagnetic", "kind_of_order_is_decided_in_this_method": true, "net_moment_μB_per_formula_unit": 0.0, "site_moments_μB": {"Mn": [1.12, -1.12], "Ni": [0.08, -0.08], "Si2": [0.04, -0.04]}, "list_of_orders": [{"order": "the ground state's order (spins opposed in none of the Mn–Mn pairs at 2.75 Å, all at 3.96 Å and none at 4.42 Å)", "energy_meV_per_magnetic_atom": -26}, {"order": "spins opposed in none of the Mn–Mn pairs at 2.75 Å, all at 3.96 Å and half at 4.42 Å", "energy_meV_per_magnetic_atom": -24}, {"order": "spins opposed in none of the Mn–Mn pairs at 2.75 Å, all at 3.96 Å and all at 4.42 Å", "energy_meV_per_magnetic_atom": -22}, {"order": "spins opposed in none of the Mn–Mn pairs at 2.75 Å, half at 3.96 Å and all at 4.42 Å", "energy_meV_per_magnetic_atom": -18.7}, {"order": "parallel spins (0.8 μB on Mn)", "energy_meV_per_magnetic_atom": 0}, {"order": "spins opposed in all of the Mn–Mn pairs at 2.75 Å, all at 3.96 Å and half at 4.42 Å", "energy_meV_per_magnetic_atom": 93}]}, "structure": {"cell": {"a": 8.413, "b": 2.759, "c": 3.962, "beta": 105.77}, "sites": [["Mn", "2a", 0, 0, 0], ["Ni", "2a", 0.2324, 0, 0.6094], ["Si", "2a", 0.4916, 0, 0.4869], ["Si", "2a", 0.739, 0, 0.1112]], "relaxed_in": "r²SCAN", "starting_structure": "a calculated one from the Alexandria database"}, "ground_state": {"method": "r²SCAN", "program": "dft", "energy_above_hull_meV_per_atom": 107}, "notes_on_the_results": {"notes": ["By their coarse meshes of k-points, the list's energies can be several meV off.", "Another structure of this formula, one from the Materials Project in space group P2_1, lies 78 meV per atom below the crystal.", "Spins are parallel out to 2.76 Å, and opposed in all of the Mn–Mn pairs at 3.96 Å and in none at 4.43 Å. The spins form alternating (001) layers, 3.8 Å apart.", "This is the lowest state found from 17 collinear starts. The list's distances and energies, per Mn, are from rougher runs with fewer k-points, on the structure relaxed from parallel spins. With the two compared states relaxed and with the full k-points, this state lies 28 meV per Mn below parallel spins. The list leaves out further states, from −17.0 up."]}}